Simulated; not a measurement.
{"formula": "C3H5N3O2", "space_group": "Pna2_1", "property": "spin–orbit splittings at the band edges", "method": {"name": "r²SCAN with spin–orbit coupling", "program": "dft", "known_error": "In our tests on 11 semiconductors with no atom heavier than tellurium, r²SCAN's split-off energies were typically 5% under the measured ones (in Carrier and Wei, arXiv:cond-mat/0403409), while its gaps are usually too narrow, and its spin splittings have had only one test against measurement (Sakano et al., arXiv:1205.3005)."}, "notes": ["The bands, and so the gap, were made self-consistent with spin–orbit coupling, with no atom moved.", "Coordinates of k are in the reciprocal axes of the conventional cell.", "The remaining notes are on the crystal's structure and ground state.", "In a crystal of molecules, the gap in r²SCAN+rVV10 was typically 35 to 45% narrower than by G₀W₀ in our tests."], "caution": "The crystal's structure or ground state is in some doubt; see the notes after the results.", "values": {"r²SCAN_gap_without_the_coupling_eV": 4.83, "r²SCAN_gap_with_the_coupling_eV": 4.83, "valence_top_at": "near k = (0.5, 0.5, 0.47)", "conduction_bottom_at": "Γ", "valence_spin_splitting_meV": 0, "conduction_spin_splitting_meV": 0, "conduction_spin_splitting_coefficient_α_eV_Å": "under 0.05"}, "structure": {"cell": {"a": 18.895, "b": 6.703, "c": 3.646}, "sites": [["C", "4a", 0.096, 0.0594, 0], ["C", "4a", 0.1193, 0.583, 0.4339], ["C", "4a", 0.1859, 0.8998, 0.2848], ["H", "4a", 0.0204, 0.854, 0.2058], ["H", "4a", 0.074, 0.5726, 0.6179], ["H", "4a", 0.1117, 0.4813, 0.2036], ["H", "4a", 0.1673, 0.5423, 0.5817], ["H", "4a", 0.2009, 0.1805, 1.0248], ["O", "4a", 0.0616, 0.189, 0.8361], ["O", "4a", 0.2455, 0.866, 0.4082], ["N", "4a", 0.0722, 0.8778, 0.1142], ["N", "4a", 0.127, 0.7859, 0.3084], ["N", "4a", 0.1658, 0.069, 0.0966]], "relaxed_in": "r²SCAN+rVV10", "starting_structure": "a measured one from the Crystallography Open Database"}, "ground_state": {"method": "r²SCAN+rVV10", "program": "dft", "energy_above_hull_meV_per_atom": 161, "magnetic_order": "none"}, "notes_on_the_results": {"notes": ["Without the coupling, neither edge is a threefold level that lies clear of the other bands, so no split-off energy is given.", "Spins at the valence edge: the band's two branches lie within 1 meV of each other. The edge lies 0.048 Å⁻¹ from the zone-boundary point k = (0.5, 0.5, 0.5), where time reversal makes them meet, and 1.7 meV higher than the band there. That is more than the splitting, so the edge has been moved by something else, and no linear coefficient describes it.", "Spins at the conduction edge: the band's two branches lie within 1 meV of each other. Near Γ they have no splitting that is linear in k, or one with a coefficient under 0.05 eV Å.", "The remaining notes are on the crystal's structure and ground state.", "Its volume ends 8% smaller and its cell's c ends 6% shorter than in the measured structure from which it began. The calculation leaves out thermal and zero-point expansion.", "Another structure of this formula, a measured one (COD 4508921) in space group P-1, made of separate C₃H₃O₄ and C₃H₇N₆ groups, lies 101 meV per atom below the crystal."]}, "run_times": {"this_property": ["r²SCAN single point (52 atoms, 20 k-points): 14 s on 4 vCPUs (AMD EPYC).", "r²SCAN single point (52 atoms, 100 k-points): 24 s on 16 vCPUs (Intel Xeon).", "r²SCAN single point with band energies, 3 runs (52 atoms, 20 k-points): from 10 s (bands at 26 k-points) to 18 s (bands at 44 k-points) on 16 vCPUs (AMD EPYC), summing to 41 s.", "r²SCAN+SOC single point with band energies (52 atoms, 20 k-points, with a search for the band edges over many further k-points): 2.5 min on 16 vCPUs (Intel Xeon).", "Together these used 58 vCPU-minutes."]}}